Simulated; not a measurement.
{"formula": "CsAu(N3)4", "space_group": "C2/c", "property": "refractive index and optical absorption", "method": {"name": "r²SCAN by independent particles, moved to HSE06's gap, without excitons, local fields, phonons or spin–orbit coupling", "program": "dft", "known_error": "In our tests on 54 crystals with direct gaps over 1.2 eV, it missed the refractive index measured below the gap by 3% on average, while Abbe numbers were about a quarter too high, and absorption near the edge was often only half the measured."}, "notes": ["Local fields, which are strong in a molecule or a molecular ion, would lower the index most along its bonds, and can halve the birefringence. If p, d or f levels of Au form a band edge, spin–orbit coupling mixes them, which can brighten a weak or forbidden transition, though not one that parity forbids, and can shrink the spread between polarisations.", "The onsets share the error of HSE06's gap. In our tests on 150 semiconductors to which it gave 1 to 4 eV, HSE06 missed the measured gap by 0.3 eV on average, and was up to about 1 eV too narrow in ionic ones.", "Coordinates of k are in the reciprocal axes of the conventional cell.", "The remaining notes are on the crystal's structure and ground state.", "r²SCAN makes azides too stable beside N₂. So an azide can seem stable though the real one would release energy by giving off N₂.", "The gap in r²SCAN is typically 20 to 30% too narrow, by our tests."], "values": {"refractive_index_at_long_wavelengths": 2.02, "electronic_permittivity": 4.07, "refractive_index_at_589_nm": 2.17, "refractive_index_at_589_nm_by_polarisation": {"at 35° from c": 1.52, "along b": 2.38, "at 32° from a": 2.48}, "birefringence_at_long_wavelengths": 0.755, "birefringence_at_589_nm": 0.96, "abbe_number": null, "onset_of_direct_absorption_at_1_per_μm_eV": 2.82, "onset_above_band_gap_eV": 0.17, "onset_of_direct_absorption_at_10_per_μm_eV": 3.39, "direct_absorption_at_589_nm_per_μm": 0, "efficiency_of_an_ideal_solar_cell_0.5_μm_thick_by_direct_absorption_percent": 6.5}, "structure": {"cell": {"a": 10.355, "b": 11.045, "c": 8.45, "beta": 92.92}, "sites": [["Cs", "4e", 0, 0.0808, 0.25], ["Au", "4e", 0, 0.4895, 0.25], ["N", "8f", 0.0924, 0.1884, 0.6035], ["N", "8f", 0.1055, 0.2881, 0.6384], ["N", "8f", 0.1147, 0.3505, 0.175], ["N", "8f", 0.1328, 0.3917, 0.6714], ["N", "8f", 0.202, 0.1024, 0.9661], ["N", "8f", 0.2079, 0.3781, 0.1028]], "relaxed_in": "r²SCAN", "starting_structure": "a calculated one from the Materials Project"}, "ground_state": {"method": "r²SCAN", "program": "dft", "energy_above_hull_meV_per_atom": 561, "magnetic_order": "none"}, "notes_on_the_results": {"notes": ["Every transition is moved up by 0.90 eV, which makes the least direct gap 2.73 eV, as in HSE06. The band gap in HSE06 is 2.65 eV, and without phonons nothing is absorbed between the two.", "The transition across r²SCAN's least direct gap, at a point near k = (0.34, 0.32, 0.32), is weak: its Kane energy 2|p|²/m is 0.01 eV, as a mean over polarisations. The first transition at that point whose mean Kane energy is 1 eV or more lies 0.72 eV higher.", "Some polarisation reaches 1 per μm at 2.73 eV, and at 3.41 eV all of them do, a spread of 0.67 eV. The first polarisation lies at 41° from c and the last at 35° from c, 77° apart. In between, the strongest absorption falls back to 1.7 per μm, at 2.81 eV.", "Up to 10 eV, the mean ε₂, smoothed by 0.1 eV, has peaks of 10 at 3.6 eV, 8.8 at 7.0 eV and 1.2 at 8.6 eV.", "The mean index rises by 0.1673 from 656 to 486 nm, for an Abbe number of 7.0, which doesn't count, since the crystal absorbs at or near those wavelengths.", "Sunlight (AM1.5G) offers 4.5 mA/cm² above the band gap of 2.65 eV, of which a film 500 nm thick on a mirror, with no reflection at its front, absorbs 3.0 by direct transitions. With only the radiative loss of a perfect absorber with that gap, a film's efficiency would be 6.5%."]}, "run_times": {"this_property": ["HSE06 single point with band energies (28 atoms, 3×3×3 k-mesh, bands at 6 k-points): 32 s on 16 vCPUs (AMD EPYC).", "r²SCAN single point with independent-particle optics (28 atoms, 36 k-points, 18-point k-mesh for the optics, 185 bands, k·p interpolation between the k-points): 42 s on 4 vCPUs (AMD EPYC).", "r²SCAN single point with independent-particle optics (28 atoms, 36 k-points, 1 k-point for the optics, 43 empty bands): 10 s on 16 vCPUs (AMD EPYC).", "Together these used 14 vCPU-minutes."]}}